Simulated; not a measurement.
{"formula": "CaPd2Ag3", "space_group": "P6/mmm", "property": "optical response and colour of a metal", "method": {"name": "r²SCAN", "program": "dft", "known_error": "In our tests on 21 metals, its reflectance near 633 nm missed the measured one by 4 percentage points in the median, but by 19 to 28 in copper, TiN and AuAl₂, and in an earlier test by 38 in VN."}, "notes": ["The spectrum is that of independent particles, without local fields or spin–orbit coupling. The free electrons' damping isn't calculated, but taken as 0.1 eV. The transitions between bands are smeared by 0.1 eV, and their lifetimes, which would smooth peaks and dips, are left out.", "A reflectance is a flat surface's at normal incidence, and the colour is that of its mirror reflection in daylight. They and ε are means over polarisations. The film is free-standing and has that mean ε, and the sunlight is AM1.5G. The sphere is far smaller than the wavelength, and a value for a range is a mean over photon energy. The dip is the lowest clear local minimum from 390 to 750 nm, and its place is only rough.", "r²SCAN puts the filled d bands of Ag too high, so any transitions from them begin too low, in a true metal by some tenths of an eV.", "The lowest plasmon is taken as the first energy at which ε₁ rises through zero with an ε₂ under 2, or under 5 if that zero is sharp. The strongest peak of energy loss can lie far higher."], "values": {"unscreened_plasma_energy_of_free_electrons_eV": 5.54, "least_unscreened_plasma_energy_over_polarisations_eV": 5.37, "polarisation_of_plasmon_and_onset": "none, as they are those of the mean ε", "lowest_plasmon_eV": 6.64, "interband_onset_eV": null, "reflectance_percent": {"450 nm": 40, "550 nm": 50, "633 nm": 56, "650 nm": 57}, "permittivity_at_633_nm": {"ε1": -5.4, "ε2": 9.0}, "dip_in_reflectance": {"wavelength_nm": 440, "reflectance_percent": 40}, "interband_ε2": {"0.5 eV": 47, "0.75 eV": 42, "1 eV": 20, "1.25 eV": 16, "1.5 eV": 12, "2 eV": 8.6, "3 eV": 9.4, "5 eV": 3.7}, "plasmonic_quality_−ε1/ε2_at_633_nm": 0.6, "colour_CIELAB": {"L*": 76, "a*": 2, "b*": 10, "C*": 10}, "sunlight_absorbed_by_an_opaque_piece_percent": 37, "daylight_through_a_10_nm_film_percent": 44, "width_of_hyperbolic_range_eV": 0.0, "absorption_of_a_small_sphere_in_water_um2_per_um3": {"400 to 700 nm": 27, "700 to 1350 nm": 6.8}, "mean_interband_ε2_from_800_to_2500_nm": 26}, "structure": {"cell": {"a": 5.435, "c": 4.564}, "sites": [["Ca", "1a", 0, 0, 0], ["Pd", "2c", "1/3", "2/3", 0], ["Ag", "3g", 0.5, 0, 0.5]], "relaxed_in": "r²SCAN", "starting_structure": "a calculated one from the Alexandria database"}, "ground_state": {"method": "r²SCAN", "program": "dft", "energy_above_hull_meV_per_atom": 49, "magnetic_order": "none"}, "notes_on_the_results": {"notes": ["The free electrons' plasma energy is 5.54 eV (5.4 across c and 5.9 along c). The mean ε₁ first rises through zero at 2.82 eV, but with an ε₂ of 8.1 that is too damped to count as a plasmon. The lowest zero that is sharp, or has little loss, is the plasmon at 6.64 eV. By axis, the lowest plasmons are: none under 8 eV (a zero at 2.64 eV is too damped) across c and 6.29 eV along c.", "Up to 8 eV, the mean ε₂ of the transitions between bands has a local peak of 9.6 at 3.2 eV. It is already over 1 at 0.3 eV, the lowest energy that is looked at, so no onset is given. A clear window, in which it stays under 1 just above the plasmon, is looked for only where the plasmon lies under 5 eV.", "At 633 nm, by axis, ε is −2.6 + 9.0i across c and −11 + 9.0i along c. Depending on the polarisation, it reflects 48% across c and 72% along c, a contrast of 24 points.", "The absorption of a small sphere of it in water has no strong, clear peak between 0.5 and 5 eV, but rises to 121 μm² per μm³ by 5 eV. The sphere's plasmon needs ε₁ near −3.5 and a small ε₂.", "From 6.29 eV to 7.20 eV, ε₁ is negative for one polarisation and positive for another, and that is the widest of several such stretches. But to count as hyperbolic it has to be larger in size than ε₂ in both, and no such range is 0.05 eV wide. Within that stretch it comes nearest at 6.52 eV, where ε is −0.31 + 2.1i across c and 0.21 + 1.5i along c."]}, "run_times": {"this_property": ["r²SCAN single point with independent-particle optics (6 atoms, 640 k-points, 103 bands, k·p interpolation between the k-points): 61 s on 4 vCPUs (AMD EPYC)."]}}